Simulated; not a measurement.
{"film": "amorphous In–Ga oxide (In:Ga = 1:2)", "defect": "one F in place of an O", "series": "F atoms in place of O in amorphous In–Ga oxide (In:Ga = 1:2), from site to site", "method": "Plane-wave PAW DFT in our DFT code, at the one k-point (¼, ¼, ¼) and at the film's own fixed lattice. r²SCAN found the structures, with the middle of a smooth cutoff at 330 eV in the searches and then at 540 eV. HSE06, DD-PBE0 and HISS are single points at those structures, at 510 eV. DD-PBE0 has 1/ε∞ = 0.284 of exact exchange, by the film's calculated ε∞, and HISS is a double range-separated hybrid. An even number of electrons was relaxed without spin, and then tested for a lower magnetic state in r²SCAN, but not in the hybrids. \"HSE06, relaxed\" is no single point, but has each structure converged again in HSE06. At each charge DFT relaxed starting structures about the site. Where a first round of those gave a form of the wanted sort, with an even number of electrons, a learned potential proposed more. The lowest form of that sort was taken, which needn't be the lowest in the cell. Where hops were searched, it then settled, step by step, into any lower minimum that it reaches with its charge kept, either over less than 0.2 eV or, if that minimum is no hop away, by a way no higher than its lowest hop. The film wasn't annealed about it. At +1 it's the ion F⁻ at the chosen O's site, or within 2.5 Å of it. At −1, r²SCAN searched for a form that traps two further electrons on metals, of which one lies within 4.2 Å of that site or of the ion. Where there is none, or the level (+1/−1) lies over the conduction edge, it's a shallow donor as far as this search shows, and any such trap is at most metastable. Its starts had the ion at or beside its site, so that form and level are for an ion that has had no time to diffuse away. Parting into a neutral vacancy and a distant ion is often lower, and is estimated apart, where both were calculated. That adds the vacancy's formation energy to that of the added ion that is its cell's lowest in r²SCAN, with no interaction or barrier. Charge 0 wasn't searched, since all three traps of one electron that we tested gave it to the band in a larger cell. A formation energy has the Fermi level at the same method's conduction edge, counts F from ½F₂ and O from ½O₂ at rest, and has Kumagai and Oba's correction for a charge's images. A level (q/q′) is the Fermi level at which those charges' lowest forms tie. Unless they say otherwise, levels are counted from the same method's conduction edge in the perfect cell, with its atoms at rest, so a positive one is in the band. The valence edge is that cell's highest filled level, and a level under it means that the holes would rather be in the band. Two charges' forms may lie at different places, and what is calculated from both then includes the energy of that move. The edges are from a 2×2×2 mesh through Γ. Electrons that spread over more than a quarter of the atoms are the band's, and give no value. Atoms' charges and spins, lengths and harmonic wavenumbers are r²SCAN's, the last with all but the defect's own atoms held. A free energy adds the ideal gases, those atoms' modes and an O₂'s spin states, less the chosen O's three modes for each O of the film that those atoms include or replace, and no other change in the film's vibrations or edges. To see whether the glass itself had relaxed, each of r²SCAN's forms was undone and relaxed, which can miss a gain. A form one hop away wasn't, and may include one. It's the end of a hop that was recorded, and others may end lower. In, Ga and Zn count as bonded to O, F or N within 2.65, 2.35 and 2.5 Å, and to Cl within 0.35 more. Two anions are bonded within 2.1 Å, or 2.3 with Cl. A metal's count of O leaves out an added O₂. Its bond to O is broken or made if it passes that length by 0.15 Å on both sides. Coordinates are in Å from the middle of the defect's anions, or from the O that has most of a lone hole, as are a form's distances to the chosen site and to other forms. The film's change leaves out any atom that is added or taken out, with its bonds.", "film's_making": "The film is modelled by 8 cubic, periodic and stoichiometric cells of 180 atoms, with no surface and no hydrogen of their own. A learned potential cooled each from a melt, at 10 K/ps from 1,900 to 700 K, at no pressure. r²SCAN relaxed the cells to zero pressure, though a cube keeps a shear stress of about 1 GPa, and aged them: it put a vacancy (neutral, and +2) or a proton at each O, or a hydride beside each metal atom, relaxed, undid that and relaxed again, and kept any form that was over 0.04 eV lower with no O–O or metal–metal bond. A wider search can still find lower ones. A sputtered or ALD film isn't made so, and its structure may differ.", "known_errors": "At 30 sites of ten such defects in three compositions, r²SCAN's search was repeated with up to twice the starts and other random shakes. Of their 55 forms, 51 kept their energy within 0.05 eV. The other four differed by 0.3 to 0.5 eV (20 to 35% of r²SCAN's mean gap), two each way, so a search can miss a lower form. The two that fell were among the five traps beside F or Cl, so the level (+1/−1) may well be too high, there by 0.15 eV. In cells four times as large, relaxed again in r²SCAN at the lower cutoff and with no new search, 55 formation energies moved by 0.13 eV, and 39 levels by 0.12 (root mean squares; both about 9% of that gap). Those of charged added O, of two holes and of two trapped electrons moved by up to 0.5. At the same structures, 16 r²SCAN levels differed in VASP by 0.04 eV, and 47 formation energies by 0.08 (root mean squares; 3 and 6% of that gap). From each method's conduction edge, 27 two-electron levels of added O, and of N, F or Cl in an O's place, lay on average 0.60 eV higher in r²SCAN than in the RPA with G₀W₀'s edge, and 0.42 higher in HSE06 (20 and 14% of G₀W₀'s gap). DD-PBE0's and HISS's differed from the RPA's by 2 and 4% of it (root mean squares).", "lab_check": "No energy or level of this defect in an amorphous film was compared with a measurement, so those and their trends with composition are unchecked. In crystals, the enthalpies of making ZnF₂ and GaF₃ from their metals' oxides and F₂, with O₂ given off, were compared with measured ones, at 298 K and with r²SCAN's harmonic modes. HSE06's were 2.5% off (0.05 eV for each F; a root mean square), within our bar of 0.2 eV, r²SCAN's and DD-PBE0's 3%, and HISS's 6%. In crystalline In₂O₃ and ZnO, r²SCAN's search found no form that traps further electrons. That agrees with measured films of In₂O₃ and (Mg,Zn)O, in which F is a shallow donor, though most of their F gives no carrier. HSE06's gap of amorphous InGaZnO₄ is 21% under measured ones, and DD-PBE0's and HISS's are 8 to 9% over.", "cell": {"atoms": "In24 Ga48 O108", "side_Å": 12.97, "film's_density_g/cm³": 5.82}, "site": "cell 3, site 99 (Ga3), an O that was chosen at random, apart from its cell's others", "that_O_in_the_perfect_film": {"its_metals_(and_how_many_O_each_has)": "Ga at 1.88 Å (4 O), Ga at 1.91 Å (4 O), Ga at 1.95 Å (4 O)", "Bader_charge_e": -1.33, "electron's_potential_energy_over_the_mean_at_O_eV": -0.55, "atoms_within_3.5_Å_of_it_xyz": "O 0.00 0.00 0.00; Ga 1.09 -1.44 -0.50; Ga 0.54 1.83 0.04; Ga -1.82 0.02 0.69; O -2.15 1.69 0.02; O -1.34 -0.23 2.45; O 0.21 -2.14 -1.97; O 2.74 -0.67 -0.85; O 0.09 2.43 1.67; O 2.34 -0.02 2.11; O 0.23 2.78 -1.49; O 2.40 2.07 0.15; In 0.58 0.95 3.02; O -0.63 0.73 -3.13; O -1.45 -2.96 0.19; O 1.53 -2.96 0.45; Ga 3.30 0.43 0.55; In -1.79 2.04 -2.01; O -3.26 -1.03 0.11"}, "cell's_gap_eV": {"r²SCAN": 1.88, "HSE06": 2.96, "DD-PBE0": 3.99, "HISS": 3.95, "HSE06, relaxed": 3.03}, "calculated_static_permittivity_in_the_correction": 12.8, "charges": [{"charge": "+1", "starting_structures": "23", "it_is": "a fluoride ion", "its_anions": [{"atom": "F", "its_metals_(and_how_many_O_each_has)": "Ga at 1.86 Å (3 O), Ga at 2.00 Å (4 O)", "Bader_charge_e": -0.79}], "from_the_chosen_site_Å": 0.47, "film's_change": {"furthest_move": "O by 0.99 Å", "move_over_0.5_Å": "3 O and 1 Ga", "bonds_broken": "2 In–O", "bonds_made": "3 Ga–O"}, "atoms_within_3.5_Å_xyz": "F 0.00 0.00 0.00; Ga 0.87 -1.49 -0.69; Ga -0.10 1.99 -0.11; O -2.00 1.55 -0.27; O 2.47 -0.61 -0.96; O 1.88 0.10 2.04; O 1.83 2.12 0.01; O -1.67 -0.24 2.28; Ga 2.79 0.56 0.47; O -0.19 -2.01 -2.07; Ga -2.78 0.49 1.00; O -0.27 2.61 1.60; In 0.06 1.03 2.89; O 1.15 -2.94 0.35; O -0.20 2.91 -1.71; O -1.91 -2.84 0.11", "its_own_atoms'_wavenumbers_cm⁻¹": [496, 250, 200], "formation_energy_eV": {"r²SCAN": -0.64, "HSE06": -0.44, "DD-PBE0": -0.02, "HISS": -0.03, "HSE06, relaxed": -0.42}, "of_which_the_images'_correction_in_r²SCAN_eV": 0.08, "to_add_for_a_free_energy_eV": {"against": "1 bar of F₂ and 0.2 bar of O₂", "100 °C": -0.06}}, {"charge": "−1", "starting_structures": "48, of which 34 shared their charge with a band, or had no bond to hold it and 1 trapped their charge on other atoms", "it_is": "a fluoride ion, with two electrons trapped near it", "its_anions": [{"atom": "F", "its_metals_(and_how_many_O_each_has)": "Ga at 1.80 Å (3 O)", "Bader_charge_e": -0.79}], "trapped_electrons": {"of_the_highest_filled_level": "In with 4 O has 19% (and gains 0.54 e), Ga with 3 O has 19% (and gains 0.54 e)", "closest_of_those_metals": "In–Ga at 2.60 Å, against 3.10 in the perfect film"}, "from_the_chosen_site_Å": 0.32, "film's_change": {"furthest_move": "O by 1.62 Å", "move_over_0.5_Å": "5 O, 2 Ga and 1 In", "bonds_broken": "3 In–O and 1 Ga–O", "bonds_made": "1 In–O and 3 Ga–O"}, "atoms_within_3.5_Å_xyz": "F 0.00 0.00 0.00; Ga 1.21 -1.20 -0.57; O -1.40 -0.12 2.39; O 0.30 -1.88 -2.03; Ga 0.38 2.71 0.56; Ga -2.48 0.67 1.14; O -1.93 2.08 0.09; In 0.39 1.09 2.60; O 2.77 -0.28 -0.90; O 2.27 0.13 1.97; O -1.48 -2.70 0.18; O 1.59 -2.69 0.41; O -0.53 1.02 -3.11; Ga 3.22 0.87 0.52; Ga -1.48 -2.59 -1.68; O 2.32 2.51 0.25; In -1.66 2.31 -1.96; O 0.15 3.26 -1.23; O -3.43 -0.67 0.23", "its_own_atoms'_wavenumbers_cm⁻¹": [522, 176, 149], "trapped_electrons'_Kohn–Sham_level_from_the_conduction_edge_eV": {"r²SCAN": -0.38, "HSE06": -0.97, "DD-PBE0": -1.87, "HISS": -1.51}, "formation_energy_eV": {"r²SCAN": 1.43, "HSE06": 1.17, "DD-PBE0": 0.76, "HISS": 0.94}, "of_which_the_images'_correction_in_r²SCAN_eV": 0.11, "to_add_for_a_free_energy_eV": {"against": "1 bar of F₂ and 0.2 bar of O₂"}}], "between_the_charges'_forms_in_r²SCAN_Å": {"+1 and −1": 0.5}, "levels_from_the_conduction_edge_eV": {"(+1/−1)": {"r²SCAN": 1.04, "HSE06": 0.81, "DD-PBE0": 0.39, "HISS": 0.48}}, "stablest_of_these_charges_at_the_conduction_edge,_before_any_hop": {"r²SCAN": "+1", "HSE06": "+1", "DD-PBE0": "+1", "HISS": "+1"}, "those_methods_agree_on_it": true, "formation_energy_of_this_site's_bare_vacancy,_before_any_settling_elsewhere,_by_charge_eV": {"+2": {"r²SCAN": 4.13, "HSE06": 4.32, "DD-PBE0": 5.25, "HISS": 5.44, "HSE06, relaxed": 4.39}, "0": {"r²SCAN": 4.31, "HSE06": 4.2, "DD-PBE0": 4.3, "HISS": 4.78, "HSE06, relaxed": 4.17}}, "energy_of_filling_it_from_½F₂,_with_electrons_at_the_conduction_edge_eV": {"from charge 0 to +1": {"r²SCAN": -4.95, "HSE06": -4.64, "DD-PBE0": -4.32, "HISS": -4.81, "HSE06, relaxed": -4.59}, "from charge +2 to +1": {"r²SCAN": -4.77, "HSE06": -4.77, "DD-PBE0": -5.27, "HISS": -5.47, "HSE06, relaxed": -4.81}}, "if_it_parts_into_that_vacancy_and_a_distant_ion": {"added_ions_compared_in_this_cell": 2, "formation_energy_of_the_lowest_at_−1_eV": {"r²SCAN": -3.27, "HSE06": -3.2, "DD-PBE0": -3.7, "HISS": -3.88, "HSE06, relaxed": -3.23}, "its_sum_with_the_neutral_vacancy's_eV": {"r²SCAN": 1.04, "HSE06": 0.99, "DD-PBE0": 0.6, "HISS": 0.91, "HSE06, relaxed": 0.94}, "that_sum_over_the_searched_form_at_−1_eV": {"r²SCAN": -0.39, "HSE06": -0.18, "DD-PBE0": -0.16, "HISS": -0.03}, "level_(+1/−1)_with_that_sum,_from_the_conduction_edge_eV": {"r²SCAN": 0.84, "HSE06": 0.72, "DD-PBE0": 0.31, "HISS": 0.47, "HSE06, relaxed": 0.68}}, "notes": ["At charge −1, in r²SCAN, the highest filled level lies within 0.55 eV of the conduction edge, so in a larger cell the band may take its electrons.", "At charge −1, relaxing in HSE06 led to another structure, with a move of 0.7 Å, so that has no value.", "In r²SCAN, HSE06, DD-PBE0 and HISS it's a shallow donor here, unless the ion can leave its site behind, and this form at −1 is at most metastable."], "note_on_the_runs": "A run of rough relaxations has up to four, with the time of all and the steps of the longest.", "run_times": ["rough r²SCAN relaxations of a search, in our DFT code, 35 runs (180 atoms): 170 to 2,852 s each on 4 vCPUs (AMD EPYC, Intel Xeon).", "relaxations with a learned potential, and not DFT (180 atoms): 7 s on one shared H100.", "r²SCAN relaxation and single point, in our DFT code, 3 runs (180 atoms): 154 to 456 s each on 8 vCPUs (AMD EPYC, Intel Xeon).", "single points in HSE06, DD-PBE0, HISS, with the search for lower states, in our DFT code, 2 runs (180 atoms): 46 to 48 s each on one H100.", "HSE06 relaxation and single point, in our DFT code, 2 runs (180 atoms): 22 to 28 s each on one H100.", "r²SCAN force constants by finite differences, in our DFT code, 3 runs (180 atoms): 279 to 505 s each on 8 vCPUs (AMD EPYC, Intel Xeon).", "the molecule F₂ in each method, with its modes, in our DFT code (2 atoms): 392 s on 8 vCPUs (Intel Xeon).", "the molecule O₂ in each method, in our DFT code (2 atoms): 44 s on one H200.", "rough r²SCAN relaxations of a search, in our DFT code (180 atoms): 57 s on 8 vCPUs (AMD EPYC).", "single points in HSE06, DD-PBE0, HISS, with the search for lower states, in our DFT code (180 atoms): 37 s on one H200.", "HSE06 relaxation and single point, in our DFT code (180 atoms): 19 s on one H200.", "single points in r²SCAN, HSE06, DD-PBE0, HISS, with the search for lower states, in our DFT code (180 atoms): 122 s on one H200.", "single points in HSE06, with the search for lower states, in our DFT code (180 atoms): 35 s on one H200."]}